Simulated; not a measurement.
{"series": "on bare Co(0001): first TiL₄ dissociates at its bond to L; and in this step the fragment gives L to the face", "what_changes": "the ligand L", "about": "These values are gathered from the members' own records, and the series may have further members that aren't given here. A pair of members is compared in the methods that have both. The methods disagree on it if two put it in opposite orders, each by more than any stated margin, and it's otherwise too close to tell if one is within that margin. Signs are counted likewise. A percentage is null where the mean size is within the margin. Agreement between methods doesn't show that they're right.", "quantities": [{"quantity": "the barrier from the lowest earlier minimum on the surface to the saddle, in eV", "methods_and_checks": ["Plane-wave PAW DFT on slabs in the DFT code, with no zero-point terms. A learned potential proposed the structures, r²SCAN+rVV10 converged them, and any other method is a single point on those. This sort of step hasn't been checked against measurements. Where 17 of our saddles' energies from the gas were set against experiments, mostly for small molecules on silicon and metals, r²SCAN+rVV10 was off by 0.38 eV on average (70% of their mean size), and too low in 16. On the same structures the error was 0.30 eV (55%) in rev-vdW-DF2, 0.28 eV (51%) in RPBE. The methods' agreement is therefore also counted without them."], "members": [{"member": "Cl", "r²SCAN+rVV10": 0.49, "rev-vdW-DF2": 0.41, "RPBE": 0.54}, {"member": "NMe₂", "note": "Its own record lists a doubt.", "r²SCAN+rVV10": 1.09, "rev-vdW-DF2": 1.01, "RPBE": 1.28}], "agreement": {"margin": 0.03, "rev-vdW-DF2 against r²SCAN+rVV10": {"on_each_member's_sign": {"agree": 2, "disagree": 0}, "on_each_pair's_order": {"agree": 1, "disagree": 0}, "mean_difference": -0.08, "mean_absolute_difference_as_percent_of_the_mean_size": 10.1, "mean_absolute_difference_in_changes_between_members_as_percent_of_their_mean_size": 0.0}, "RPBE against r²SCAN+rVV10": {"on_each_member's_sign": {"agree": 2, "disagree": 0}, "on_each_pair's_order": {"agree": 1, "disagree": 0}, "mean_difference": 0.12, "mean_absolute_difference_as_percent_of_the_mean_size": 15.2, "mean_absolute_difference_in_changes_between_members_as_percent_of_their_mean_size": 23.3}}}, {"quantity": "the largest rise on the whole way from the reactants to the products, any desorption included, in eV", "methods_and_checks": ["Plane-wave PAW DFT on slabs in the DFT code, with no zero-point terms. A learned potential proposed the structures, r²SCAN+rVV10 converged them, and any other method is a single point on those. This sort of step hasn't been checked against measurements. Where 17 of our saddles' energies from the gas were set against experiments, mostly for small molecules on silicon and metals, r²SCAN+rVV10 was off by 0.38 eV on average (70% of their mean size), and too low in 16. On the same structures the error was 0.30 eV (55%) in rev-vdW-DF2, 0.28 eV (51%) in RPBE. The methods' agreement is therefore also counted without them."], "members": [{"member": "Cl", "r²SCAN+rVV10": 0.49, "rev-vdW-DF2": 0.41, "RPBE": 0.54}, {"member": "NMe₂", "note": "Its own record lists a doubt.", "r²SCAN+rVV10": 1.09, "rev-vdW-DF2": 1.01, "RPBE": 1.28}], "agreement": {"margin": 0.03, "rev-vdW-DF2 against r²SCAN+rVV10": {"on_each_member's_sign": {"agree": 2, "disagree": 0}, "on_each_pair's_order": {"agree": 1, "disagree": 0}, "mean_difference": -0.08, "mean_absolute_difference_as_percent_of_the_mean_size": 10.1, "mean_absolute_difference_in_changes_between_members_as_percent_of_their_mean_size": 0.0}, "RPBE against r²SCAN+rVV10": {"on_each_member's_sign": {"agree": 2, "disagree": 0}, "on_each_pair's_order": {"agree": 1, "disagree": 0}, "mean_difference": 0.12, "mean_absolute_difference_as_percent_of_the_mean_size": 15.2, "mean_absolute_difference_in_changes_between_members_as_percent_of_their_mean_size": 23.3}}}, {"quantity": "the reaction energy, in eV", "methods_and_checks": ["Plane-wave PAW DFT on slabs in the DFT code, with no zero-point terms. A learned potential proposed the structures, r²SCAN+rVV10 converged them, and any other method is a single point on those. This sort of step hasn't been checked against measurements. Where 17 of our saddles' energies from the gas were set against experiments, mostly for small molecules on silicon and metals, r²SCAN+rVV10 was off by 0.38 eV on average (70% of their mean size), and too low in 16. On the same structures the error was 0.30 eV (55%) in rev-vdW-DF2, 0.28 eV (51%) in RPBE. The methods' agreement is therefore also counted without them."], "members": [{"member": "Cl", "r²SCAN+rVV10": 0.15, "rev-vdW-DF2": 0.19, "RPBE": 0.31}, {"member": "NMe₂", "note": "Its own record lists a doubt.", "r²SCAN+rVV10": 0.7, "rev-vdW-DF2": 0.62, "RPBE": 0.98}], "agreement": {"margin": 0.03, "rev-vdW-DF2 against r²SCAN+rVV10": {"on_each_member's_sign": {"agree": 2, "disagree": 0}, "on_each_pair's_order": {"agree": 1, "disagree": 0}, "mean_difference": -0.02, "mean_absolute_difference_as_percent_of_the_mean_size": 14.1, "mean_absolute_difference_in_changes_between_members_as_percent_of_their_mean_size": 21.8}, "RPBE against r²SCAN+rVV10": {"on_each_member's_sign": {"agree": 2, "disagree": 0}, "on_each_pair's_order": {"agree": 1, "disagree": 0}, "mean_difference": 0.22, "mean_absolute_difference_as_percent_of_the_mean_size": 51.8, "mean_absolute_difference_in_changes_between_members_as_percent_of_their_mean_size": 21.8}}}]}